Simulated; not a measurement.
{"formula": "Cs2AgInCl6", "space_group": "Fm-3m", "property": "formation and cohesive energy", "units": {"formation energy": "eV per atom", "cohesive energy": "eV per atom"}, "notes": ["The measured volume is a single paper's, mostly at room temperature, and other papers' can differ from it by 1 or 2%.", "These energies are for 0 K, without zero-point motion, and without spin–orbit coupling unless their method names it.", "The starting structure is a measured one from the Crystallography Open Database, with 10 atoms in the primitive cell.", "A method without structure_from relaxed the crystal itself. Its time sums all of its runs on this crystal, with any search of magnetic orders. A method with structure_from starts from that ground state, whose runs its time leaves out, and so does one with relaxed_again_from, which then relaxes the crystal by its own method. Runs on elements and free atoms, which many crystals share, are mostly left out too. Machines differ, so like runs' times can differ severalfold. K-points are counted before symmetry."], "calculated": {"the local density approximation": [{"method": "LDA", "program": "our DFT code", "notes": ["Its PAW files were made for PBE, and in tests two programs' LDA formation energies typically differed by 0.01 eV per atom, and by 0.02 in oxides."], "values": {"formation energy": -1.59}, "vCPU_hours": 0.051, "longest_run": "Our DFT code, LDA single point with band energies (10 atoms, 5×5×5 k-mesh, bands at 32 k-points): 10 s on 4 vCPUs (Intel Xeon)"}], "GGAs": [{"method": "BLYP", "program": "our DFT code", "values": {"formation energy": -1.435}, "vCPU_hours": 0.033, "longest_run": "Our DFT code, BLYP single point (10 atoms, 3×3×3 k-mesh, spin-polarised): 7 s on 4 vCPUs (Intel Xeon)"}, {"method": "PBE", "program": "VASP 6.6.1", "values": {"formation energy": -1.419}}, {"method": "PBE", "program": "our DFT code", "values": {"formation energy": -1.427}, "vCPU_hours": 0.033, "longest_run": "Our DFT code, PBE single point (10 atoms, 3×3×3 k-mesh, spin-polarised): 7 s on 4 vCPUs (Intel Xeon)"}, {"method": "PBEsol", "program": "our DFT code", "values": {"formation energy": -1.452}, "vCPU_hours": 0.047, "longest_run": "Our DFT code, PBEsol relaxation (10 atoms, 4×4×4 k-mesh, 5 steps): 8 s on 4 vCPUs (Intel Xeon)"}, {"method": "PBEsol", "program": "VASP 6.6.1", "values": {"formation energy": -1.446}}, {"method": "revPBE", "program": "our DFT code", "values": {"formation energy": -1.346}, "vCPU_hours": 0.034, "longest_run": "Our DFT code, revPBE single point (10 atoms, 3×3×3 k-mesh, spin-polarised): 7 s on 4 vCPUs (Intel Xeon)"}, {"method": "RPBE", "program": "our DFT code", "values": {"formation energy": -1.362}, "vCPU_hours": 0.047, "longest_run": "Our DFT code, RPBE single point with band energies (10 atoms, 3×3×3 k-mesh, bands at 20 k-points): 15 s on 4 vCPUs (Intel Xeon)"}], "GGAs with dispersion forces": [{"method": "BEEF-vdW", "program": "VASP 6.6.1", "values": {"formation energy": -1.556}}, {"method": "optB86b-vdW", "program": "VASP 6.6.1", "values": {"formation energy": -1.603}}, {"method": "optB88-vdW", "program": "VASP 6.6.1", "values": {"formation energy": -1.642}}, {"method": "PBE+D3", "program": "our DFT code", "values": {"formation energy": -1.531}, "vCPU_hours": 0.058, "longest_run": "Our DFT code, PBE+D3 single point with band energies (10 atoms, 5×5×5 k-mesh, bands at 2 k-points): 12 s on 4 vCPUs (Intel Xeon)"}, {"method": "rev-vdW-DF2", "program": "VASP 6.6.1", "values": {"formation energy": -1.564}}, {"method": "revPBE+D3", "program": "our DFT code", "values": {"formation energy": -1.526}, "vCPU_hours": 0.037, "longest_run": "Our DFT code, revPBE+D3 single point with band energies (10 atoms, 3×3×3 k-mesh, bands at 20 k-points): 9 s on 4 vCPUs (Intel Xeon)"}, {"method": "rVV10", "program": "VASP 6.6.1", "values": {"formation energy": -1.598}}, {"method": "vdW-DF-cx", "program": "VASP 6.6.1", "values": {"formation energy": -1.556}}, {"method": "vdW-DF2", "program": "VASP 6.6.1", "values": {"formation energy": -1.649}}, {"method": "vdW-DF3-opt2", "program": "VASP 6.6.1", "values": {"formation energy": -1.587}}], "meta-GGAs": [{"method": "LAK", "program": "VASP 6.6.1", "values": {"formation energy": -1.83}}, {"method": "MS2", "program": "VASP 6.6.1", "values": {"formation energy": -1.505}}, {"method": "revTPSS", "program": "VASP 6.6.1", "notes": ["In our tests this functional took one or more elements, which it isn't run on, to energies that seem too low by over 0.1 eV per atom. A compound could do the same."], "values": {"formation energy": -1.422}}, {"method": "r²SCAN", "program": "our DFT code", "values": {"formation energy": -1.686, "cohesive energy": 3.13}, "vCPU_hours": 0.036, "longest_run": "Our DFT code, r²SCAN single point (10 atoms, 3×3×3 k-mesh, spin-polarised): 7 s on 4 vCPUs (Intel Xeon)"}, {"method": "r²SCAN", "program": "VASP 6.6.1", "values": {"formation energy": -1.68, "cohesive energy": 3.11}}, {"method": "r²SCAN", "program": "ABINIT 10.8.3", "values": {"formation energy": -1.678}}, {"method": "r²SCAN+D3", "program": "our DFT code", "values": {"formation energy": -1.738}, "vCPU_hours": 0.04, "longest_run": "Our DFT code, r²SCAN+D3 single point with band energies (10 atoms, 3×3×3 k-mesh, bands at 20 k-points): 10 s on 4 vCPUs (Intel Xeon)"}, {"method": "r²SCAN+D4", "program": "our DFT code", "values": {"formation energy": -1.723}, "vCPU_hours": 0.041, "longest_run": "Our DFT code, r²SCAN+D4 single point with band energies (10 atoms, 3×3×3 k-mesh, bands at 20 k-points): 11 s on 4 vCPUs (Intel Xeon)"}, {"method": "r²SCAN+rVV10", "program": "our DFT code", "values": {"formation energy": -1.753, "cohesive energy": 3.28}, "vCPU_hours": 0.046, "longest_run": "Our DFT code, r²SCAN+rVV10 single point with band energies (10 atoms, 3×3×3 k-mesh, bands at 20 k-points): 11 s on 4 vCPUs (Intel Xeon)"}, {"method": "SCAN", "program": "VASP 6.6.1", "values": {"formation energy": -1.681}}], "hybrid functionals": [{"method": "B3LYP", "program": "our DFT code", "values": {"formation energy": -1.557}, "vCPU_hours": 0.19, "longest_run": "Our DFT code, B3LYP relaxation (10 atoms, 16 k-points, 5 steps): 24 s on 16 vCPUs (AMD EPYC)"}, {"method": "HSE06", "program": "our DFT code", "values": {"formation energy": -1.532}, "vCPU_hours": 0.16, "longest_run": "Our DFT code, HSE06 relaxation (10 atoms, 16 k-points, 5 steps): 20 s on 16 vCPUs (Intel Xeon)"}, {"method": "HSE06", "program": "VASP 6.6.1", "values": {"formation energy": -1.527}}, {"method": "HSE06+D3", "program": "our DFT code", "values": {"formation energy": -1.659}, "vCPU_hours": 0.16, "longest_run": "Our DFT code, r²SCAN+rVV10 single point with band energies (10 atoms, 3×3×3 k-mesh, bands at 20 k-points): 15 s on 4 vCPUs (Intel Xeon)"}, {"method": "HSEsol", "program": "our DFT code", "values": {"formation energy": -1.557}, "vCPU_hours": 0.52, "longest_run": "Our DFT code, HSEsol relaxation (10 atoms, 16 k-points, 5 steps): 71 s on 16 vCPUs (Intel Xeon)"}, {"method": "PBE0", "program": "our DFT code", "values": {"formation energy": -1.547}, "vCPU_hours": 0.33, "longest_run": "Our DFT code, PBE0 relaxation (10 atoms, 16 k-points, 5 steps): 56 s on 16 vCPUs (Intel Xeon)"}, {"method": "r²SCAN0", "program": "our DFT code", "values": {"formation energy": -1.729}, "vCPU_hours": 0.25, "longest_run": "Our DFT code, r²SCAN0 relaxation (10 atoms, 16 k-points, 3 steps): 37 s on 16 vCPUs (Intel Xeon)"}, {"method": "r²SCANh", "program": "our DFT code", "values": {"formation energy": -1.703}, "vCPU_hours": 0.14, "longest_run": "Our DFT code, r²SCANh relaxation (10 atoms, 16 k-points, 3 steps): 12 s on 16 vCPUs (AMD EPYC)"}]}, "without_a_value": [{"methods": ["AM05 in VASP"], "why": "It ran, and gave no value of this that we count. Its report says: Elemental Cl couldn't be calculated in AM05, so there is no formation energy."}, {"methods": ["r²SCAN-L in VASP"], "why": "Our set-up doesn't run it."}, {"methods": ["OFR2 in VASP"], "why": "Our set-up doesn't run it."}], "notes_on_the_results": {"notes_on_several_methods": [{"methods": ["PBE+D3", "revPBE+D3", "rVV10", "r²SCAN+D3", "r²SCAN+D4", "HSE06+D3"], "note": "Its formation energy is from bcc Cs (space group Im-3m), fcc Ag (space group Fm-3m), fcc In (space group Fm-3m, not its usual form) and Cl₂ molecules."}]}}